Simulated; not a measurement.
{"formula": "LaP", "space_group": "Fm-3m", "property": "relaxed structure and ground state", "method": {"name": "RPBE", "program": "dft", "in_general": "The crystal is relaxed with density functional theory in a plane-wave PAW code, using RPBE, a GGA functional, with spin. DFT starts from a learned potential's guess (PET-MAD or PET-OMat) where that lies near the starting structure, and from the starting structure too where the guess goes far. A few collinear magnetic orders are tried wherever a moment survives, and the relaxation keeps the starting symmetry unless such an order lowers it. All this is at 0 K, for perfectly ordered crystals, without zero-point energy, spin–orbit coupling, a Hubbard U or long-range dispersion forces."}, "values": {"volume_Å3_per_atom": 28.39, "density_g_per_cm3": 4.97, "formation_energy_eV_per_atom": -1.588, "band_gap_eV": 0.0, "magnetic_order": "none"}, "structure": {"cell": {"a": 6.101}, "sites": [["La", "4a", 0, 0, 0], ["P", "4b", 0.5, 0.5, 0.5]], "relaxed_in": "RPBE", "starting_structure": "a measured one from the Crystallography Open Database", "before_relaxation": {"space_group": "Fm-3m", "cell": {"a": 6.025}, "sites": [["La", "4a", 0, 0, 0], ["P", "4b", 0.5, 0.5, 0.5]]}}, "measured": ["Measured at an unlisted temperature: a = 6.025 Å (Meng and Ren, Journal of Solid State Chemistry 95, 346, 1991; COD 1538844). The relaxed volume is 3.8% larger."], "notes_on_the_results": {"notes": ["Relaxed LaP: space group Fm-3m, 2 atoms in the primitive cell, 28.39 Å³ per atom, 4.97 g/cm³", "Neighbours: La has 6 P at 3.05 Å [LaP₆ octahedron]. P has 6 La at 3.05 Å.", "Formation energy: −1.588 eV per atom, from double hcp La (space group P6_3/mmc) and black P (space group Cmce; measured enthalpies usually start from red P or else from white P, which lies higher).", "Magnetism: no moments. No lower state came from starting with parallel spins.", "Band gap (RPBE): none, or under 0.05 eV, as the valence and conduction bands touch or nearly do. The density of states at the Fermi level, averaged over about 0.1 eV, is 0.03 per eV per atom."]}, "run_times": {"this_calculation": ["RPBE single point, 4 runs (2 atoms): from 1 s (1,024 k-points, light settings) to 2 s (1,024 k-points, spin-polarised, light settings) on 4 vCPUs (AMD EPYC), summing to 6 s.", "RPBE relaxation, 2 runs (2 atoms): 4 s (12×12×12 k-mesh, 5 steps) and 6 s (16×16×16 k-mesh, 4 steps) on 4 vCPUs (AMD EPYC).", "RPBE single point with band energies, 3 runs (2 atoms, 9×9×9 k-mesh): from 1 s (bands at 5 k-points) to 3 s (bands at 413 k-points) on 4 vCPUs (AMD EPYC), summing to 6 s.", "Together these used 88 vCPU-seconds."]}}